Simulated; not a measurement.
{"formula": "ScIr7", "space_group": "Fm-3m", "property": "electric field gradients and quadrupole couplings", "method": {"name": "r²SCAN", "program": "dft", "known_error": "These runs use's own PAW data, which differ from the ground state's."}, "notes": ["The gradients are for atoms at rest. Vzz is the tensor's principal value of largest size. A coupling is the size of eQVzz/h, for the isotope's tabulated quadrupole moment Q (Stone, IAEA, INDC(NDS)-0833, 2021). A site's number counts its element's sites in the structure's order.", "Spin–orbit coupling is left out, which can move the gradients at and beside Ir. In our tests it moved some heavy elements' by next to nothing, and Bi's in Bi₂Se₃ by over half."], "caution": "Some of these results are doubtful; see the notes after them.", "structure": {"cell": {"a": 7.748}, "sites": [["Sc", "4a", 0, 0, 0], ["Ir", "4b", 0.5, 0.5, 0.5], ["Ir", "24d", 0, 0.25, 0.25]], "relaxed_in": "r²SCAN", "starting_structure": "a calculated one from the Alexandria database"}, "values": {"sites": {"Sc": {"Vzz_1e21_V_per_m2": 0.0}, "Ir1": {"Vzz_1e21_V_per_m2": 0.0}, "Ir2": {"Vzz_1e21_V_per_m2": -5.44, "asymmetry": 0.82, "Vzz_axis": "along ⟨100⟩", "isotope": "191Ir", "quadrupole_coupling_size_MHz": 107, "highest_NQR_line_MHz": 59.3}}}, "ground_state": {"method": "r²SCAN", "program": "dft", "energy_above_hull_meV_per_atom": 0, "magnetic_order": "none"}, "notes_on_the_results": {"notes": ["At Ir2, a coarser mesh of k-points changes the gradient by 8%.", "By Löwdin's projections in the DFT code, Ir2's d orbitals hold 7.92 electrons, and dxy + dx²−y² − (dxz + dyz)/2 − dz² is +0.08, with z along the axis of Vzz. These counts move charge from anions to cations, so they compare only between sites with like neighbours, and to about 0.03 electron. A positive imbalance makes Vzz more positive, but uneven p orbitals, which aren't counted, often outweigh it.", "The gradient at Ir2 is less sure than the known error says.", "Where the asymmetry is near 1, Vzz's sign and axis say little."]}, "run_times": {"this_property": ["r²SCAN single point with electric field gradients (8 atoms, 15×15×15 k-mesh): 17 s on 4 vCPUs (Intel Xeon).", "r²SCAN single point with electric field gradients on a coarser k-mesh as a check (8 atoms, 12×12×12 k-mesh): 12 s on 4 vCPUs (Intel Xeon).", "r²SCAN single point (8 atoms, 9×9×9 k-mesh): 12 s on 4 vCPUs (AMD EPYC).", "Together these used 2.7 vCPU-minutes."]}}